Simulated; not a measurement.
{"title": "A matched pair for the selective deposition of Ru: Ru(cymene)(chd), with BuSH as the inhibitor, on Ru(0001) and on SiO₂", "precursor": "Ru(cymene)(chd) [(1,3-cyclohexadiene)(p-cymene)ruthenium]", "inhibitor": "BuSH [butanethiol]", "co-reactant": "H₂ [hydrogen]", "series": ["Selective deposition: each precursor, after BuSH [butanethiol], on two surfaces. The first is bare Ru(0001), and the second is amorphous SiO₂ with 4.1 OH per nm²", "Selective deposition: Ru(cymene)(chd) [(1,3-cyclohexadiene)(p-cymene)ruthenium], after each inhibitor, on two surfaces. The first is bare Ru(0001), and the second is amorphous SiO₂ with 4.1 OH per nm²"], "method": "Plane-wave PAW DFT, on periodic slabs. Learned potentials quenched any glass and proposed the poses and paths, and r²SCAN+rVV10 refined the lowest, so it gives the structures, bond lengths and charges. The other functionals' energies are single points on those structures, with hybrids only where the slab has a gap. A lower pose or path may exist, and only a few sorts of first reaction were searched. On a layer those were up to three sorts at what is left of the surface, and one attack on the inhibitor.", "known_errors": "Such calculations failed our test of whether they predict a measured selectivity. A kinetic rule, which we fixed beforehand, turned their energies into a call of growth on one surface, on the other, or with no selectivity. It was right for 22 of 50 published cases (44%), where always saying “no selectivity” is right for 25. Of the 25 selective cases it got 6 and had 3 backwards, and it called 9 of the other 25 selective. Where all the functionals agreed it was right for 19 of 38. On 24 further cases it got 11, as does that same guess. This tests the slabs, the energies and that rule together, and says nothing of any one energy's accuracy. The simpler comparisons of rates that are given here weren't tested themselves, and neither they nor the methods' agreement should be read as a forecast of whether or where a film grows. Each surface is one small, ideal patch, which is taken to stay as it is. A rate is that of the most reactive site that was found, however scarce, so a face with few such sites can seem as reactive as one with many. Steps, grain boundaries, dirt, later reactions, the precursor's decomposition in the gas and the growth of nuclei are left out, so a ratio of first steps' rates isn't a film's selectivity. This method's transition states missed our check against measurements: r²SCAN+rVV10 put 18 of 19, mostly of small molecules on silicon and metals, lower against the gas than experiments do, and was off by 0.38 eV on average (76% of their mean size, or 3.7 decades in a rate at 250 °C), and rev-vdW-DF2 by 0.30 eV (59%). A second check judged r²SCAN+rVV10's mean errors by pass marks that we fixed beforehand. Its measurements are mostly of small molecules, and its desorptions mostly of weakly bound ones, near 200 K. The 55 free-energy barriers to desorption from metals were 22% off, mostly too high, which passes, but is no better than guessing one value for all (rev-vdW-DF2 was 30% off, mostly too low, and misses). Without Au and Ag r²SCAN+rVV10's error is 32%, which would miss. The 31 on bare oxides and graphite were 18% off, which passes (rev-vdW-DF2 was 29% off, and misses). The 20 prefactors of desorption were 1.5 decades off, mostly too high, which only just passes, but is no better than guessing one value for all. The 16 free-energy barriers to a first reaction on metals were 26% off, mostly too low, which misses (rev-vdW-DF2 was 26% off, mostly too low, and misses). The 14 free-energy barriers to a layer's decomposition on metals were 51% off, mostly too high, which misses, and is no better than guessing one value for all (rev-vdW-DF2 was 50% off, and misses). The worst was four times too high, in a perfect layer that left its fragments no free site, and 3 more layers gave no value. The 10 chances that a precursor reacts at a collision were 4.2 decades off, too high in 8, which misses, and is no better than guessing one value for all (rev-vdW-DF2 was 4.0 decades off, too high in 8, and misses). About half of those references are our estimates from the dose that saturates a face, whereas the calculation is for its best site. The 12 chances that H₂ or CH₄ reacts at a collision with a metal were 1.6 decades off, too high in 12, which passes (rev-vdW-DF2 was 1.0 decades off, too high in 10, and passes). The 43 full layers' densities were 27% off, which misses. On metals the outcome was right for 42 of 43 molecules that react on heating, and 18 of 27 that leave whole, which misses. Another 5 of its slowest cases hadn't ended. No rate was checked for a precursor of Mo, Ru or Hf, on a native oxide, or for any precursor on a layer. The SiO₂ slab isn't in its lowest form. The values here count from the slab as it was prepared, unless they say otherwise.", "definitions": "Energies are electronic ones, in eV, with no zero-point term. A binding energy, a top and a reaction energy count from the surface and the molecule apart, and are negative where they lie lower. A reaction's top is its highest saddle, or what stands in for one, and its products may lie higher still. Its barrier is that top above the whole molecule's bound state, as it's given. No barrier was searched between that state and the gas or a path's start, so the desorption barrier is taken as the binding's size. A reaction's values are those of the site where its path was followed, and its product may lie lower at another. A table of the fastest reaction's rates takes each method's own fastest at each temperature. But on a layer each reaction's way in from the gas was followed too, and gives the top where it's the harder step. A layer's loss counts from the intact layer, with any co-reactant apart. It's that of one of the better-held molecules, so a weaker one may go sooner, and the last ones later. A method that has no value for it is given r²SCAN+rVV10's in the fates. Those and the uptakes are a freshly dosed layer's, before any co-reactant. A star marks what is bound to the surface, and ·H a molecule or ligand that has taken up a hydrogen.", "rates": {"about": "Rates are by transition-state theory, from each named method's energies on r²SCAN+rVV10's structures, with a value for each temperature. The spread is the range of the methods' logarithms. rev-vdW-DF2 and optB88-vdW are close kin, so their agreement shows little. Gases are ideal, with their translation, rigid rotation, symmetry number and spin. Calculated vibrations are r²SCAN+rVV10's harmonic ones, of the whole molecule and of the surface's light atoms that it engages. A small imaginary one counts as real, and any under 50 cm⁻¹ is raised to that. Estimated vibrations come from a rule of ours, which turns a gas's rigid motions into soft vibrations and is fitted to calculated ones, so their prefactors are only typical ones. On 919 calculated states, most of them outside that fit, it misses the free energy's thermal part by 12% on average (about 13-fold in a rate at 280 °C), and by far more with bulky ligands, so it's shifted to match a like calculated state where there is one. For a bulky precursor that is bonded or reacting on an insulator's layer, that shift instead comes from fits of ours to how tightly its structure is held, made on about 4,000 calculated states. With each face left out in turn, they miss those states' thermal part by 5% on average (about threefold in a rate at 250 °C). They're less sure in the most crowded states, and at a top that is no saddle. On a conductor's layer the same fits are used, and are less sure, since they were made on insulators. They're corrected there by half of their mean miss on the clean face, for that precursor or else for others. Every site is taken to cover 0.2 nm², to match the calculated one, to ignore its neighbours and to trap each molecule that strikes it while it's empty. Desorption follows from that by detailed balance. “At once” marks a constant over kT/h, about 10¹³ s⁻¹, where this theory fails and no spread is given. A reaction's rate is how fast an unreacted site is converted for good, if that were its only reaction. A product can fall back until its by-product leaves, or until a further step uses it up, which is assumed to take a second. Only the time that a site spends unreacted is counted, so a rate can exceed that step's. A layer's group that leaves as a molecule counts as lost only once it's in the gas. An H atom that splits off an arriving molecule on a metal is assumed not to return. The rate includes the wait for a molecule, so it can't exceed the collisions, and methods that all reach that limit may still differ on the barrier. Tunnelling, other conformers and a weakly bound molecule's free gliding are left out, so the spread isn't the whole error. These are single steps on an ideal face, and not rates of growth.", "celsius": [150, 250, 350], "pressures_Pa": {"precursor": 10, "inhibitor": 100, "co-reactant": 100}}, "surfaces": {"Ru(0001)": {"is": "bare Ru(0001)", "work_function_eV": {"r²SCAN+rVV10": 5.15}}, "SiO₂": {"is": "amorphous SiO₂ with 4.1 OH per nm²", "note": "This is one patch of 1.5 nm² of one glass, whose sites differ from each other and from other patches'. It has strained small rings, and hollows about 5 Å deep.", "slab's_band_edges_from_the_vacuum_eV": {"r²SCAN+rVV10": {"highest_filled": -8.15, "lowest_empty": -1.93}, "HSE06-D3(BJ)": {"highest_filled": -9.09, "lowest_empty": -1.75}}}}, "precursor_on_the_clean_surfaces": {"SiO₂": {"cell": "1.45 nm², 101 atoms before the gas, 1×1 k-points and 540 eV", "whole_molecule": {"held_by": "no bond or hydrogen bond, going by distances", "shortest_distances_Å": {"its Ru to the face's H": 2.72}, "its_most_stretched_bond": "Ru–C, by 3%", "bader_charge_of_the_bound_molecule_e": 0.1, "binding_energy_eV": {"r²SCAN+rVV10": -1.28, "rev-vdW-DF2": -1.12, "optB88-vdW": -1.56, "HSE06-D3(BJ)": -1.37, "ωB97M-V": -1.41, "spread": "0.44 eV (34%)"}, "vibrations": "calculated", "desorption": {"log10_prefactor_per_second_at_250_C": 19.0, "log10_rate_constant_per_second": {"r²SCAN+rVV10": [5.4, 8.0, 9.8], "rev-vdW-DF2": [7.2, 9.5, 11.0], "optB88-vdW": [2.0, 5.2, 7.4], "HSE06-D3(BJ)": [4.3, 7.1, 9.0], "ωB97M-V": [3.8, 6.8, 8.7], "spread": [5.2, 4.3, 3.6]}}}, "fastest_reaction_by_r²SCAN+rVV10_at_250_C": {"equation": "O–H* + Ru(cymene)(chd) → O–Ru(cymene)(chd·H)*", "doubts": ["Some of these results are doubtful; see the notes after them."], "sort": "addition of the face's O–H to its chd ligand and its Ru", "lengths_at_its_top_Å": {"O–H, parting": 2.16, "H–C, forming": 1.1, "Ru–O, forming": 3.05}, "bader_charge_of_the_gas's_atoms_at_its_end_e": 0.79, "vibrations": "calculated", "log10_prefactor_per_second_at_250_C": 12.0, "notes_on_the_results": {"doubts": ["By r²SCAN+rVV10 at 250 °C its product mostly falls back, so its rate rests on the assumed further step, and would be higher if that is quicker.", "Its saddle is very loose, or another motion's."]}}, "other_reactions": [{"equation": "O–H* + Ru(cymene)(chd) → O–Ru(chd)(cymene·H)*", "doubts": ["Some of these results are doubtful; see the notes after them."], "notes_on_the_results": {"doubts": ["At 250 °C its product mostly falls back.", "A path with a saddle 0.20 eV lower was passed over, for its poorer product or its other stages.", "Its reaction energy is that of a lower form of the product, to which no way was calculated."]}}, {"equation": "Ru(cymene)(chd) → Ru(cymene)* + chd, with further changes of bonds", "doubts": ["Some of these results are doubtful; see the notes after them."], "notes_on_the_results": {"doubts": ["Its saddle is very loose, or another motion's.", "Bonds other than its own changed too, and the energies include that."]}}]}}, "inhibitor_on_the_clean_surfaces": {"Ru(0001)": {"cell": "1.01 nm², 64 atoms before the gas, 3×3 k-points and 510 eV", "whole_molecule": {"held_by": "2 bonds between its S and the face's Ru", "shortest_distances_Å": {"its S to the face's Ru": 2.3}, "bader_charge_of_the_bound_molecule_e": -0.01, "binding_energy_eV": {"r²SCAN+rVV10": -2.08, "rev-vdW-DF2": -1.77, "optB88-vdW": -1.71, "spread": "0.37 eV (18%)"}, "vibrations": "calculated", "desorption": {"log10_prefactor_per_second_at_250_C": 18.3, "log10_rate_constant_per_second": {"r²SCAN+rVV10": [-5.8, -1.2, 1.9], "rev-vdW-DF2": [-2.1, 1.8, 4.5], "optB88-vdW": [-1.4, 2.4, 4.9], "spread": [4.4, 3.6, 3.0]}}}, "fastest_reaction_by_r²SCAN+rVV10_at_250_C": {"equation": "BuSH → SBu* + H*, by S–H scission", "sort": "scission of its S–H bond", "lengths_at_its_top_Å": {"S–H, parting": 1.4}, "bader_charge_of_the_gas's_atoms_at_its_end_e": -0.54, "vibrations": "calculated", "log10_prefactor_per_second_at_250_C": 12.3}, "other_reactions": [{"equation": "BuSH → C₄H₉S* + H*, by C–H scission", "doubts": ["Some of these results are doubtful; see the notes after them."], "notes_on_the_results": {"doubts": ["Its reaction energy is that of a lower form of the product, to which no way was calculated."]}}]}, "SiO₂": {"cell": "1.45 nm², 101 atoms before the gas, 1×1 k-points and 540 eV", "whole_molecule": {"held_by": "2 hydrogen bonds between its S and the face's H", "shortest_distances_Å": {"its S to the face's H": 2.17}, "bader_charge_of_the_bound_molecule_e": 0.09, "binding_energy_eV": {"r²SCAN+rVV10": -0.94, "rev-vdW-DF2": -0.9, "optB88-vdW": -1.14, "HSE06-D3(BJ)": -1.03, "ωB97M-V": -0.94, "spread": "0.24 eV (26%)"}, "vibrations": "calculated", "desorption": {"log10_prefactor_per_second_at_250_C": 17.4, "log10_rate_constant_per_second": {"r²SCAN+rVV10": [7.6, 9.5, 10.8], "rev-vdW-DF2": [8.1, 9.9, 11.1], "optB88-vdW": [5.2, 7.5, 9.1], "HSE06-D3(BJ)": [6.5, 8.6, 10.0], "ωB97M-V": [7.6, 9.5, 10.8], "spread": [2.9, 2.4, 2.0]}}}, "fastest_reaction_by_r²SCAN+rVV10_at_250_C": {"equation": "OH* + BuSH → SBu* + H₂O", "sort": "condensation of its S–H with the face's O–H group", "lengths_at_its_top_Å": {"S–H, parting": 1.68, "Si–O, parting": 1.74, "H–O, forming": 1.16, "Si–S, forming": 2.47}, "desorption_barrier_of_the_by_product_eV": {"r²SCAN+rVV10": 0.2, "rev-vdW-DF2": 0.06, "optB88-vdW": 0.13, "HSE06-D3(BJ)": 0.06, "ωB97M-V": 0.17, "spread": "0.14 eV (70%)"}, "vibrations": "calculated", "log10_prefactor_per_second_at_250_C": 11.9}, "other_reactions": [{"equation": "BuSH → SBu* + H*, by S–H scission, opening one of the face's Si–O bonds", "notes_on_the_results": {"doubts": ["At 250 °C its product mostly falls back.", "A path with a saddle 0.12 eV lower was passed over, for its poorer product or its other stages."]}}]}}, "inhibitor_layers": {"Ru(0001)": {"form": "a layer of C₄H₉S from BuSH, held by S–Ru bonds (BuSH → C₄H₉S* + ½ H₂)", "molecules_in_the_cell": 9, "molecules_per_nm2": 5.7, "height_Å": 7.7, "bonds_to_the_face": {"S–Ru": {"for_each_molecule": 2.8, "mean_Å": 2.37}}, "share_of_the_face_hidden_from_above": 0.99, "widest_opening_from_above_Å": 0.2, "widest_opening_with_one_missing_Å": 2.3, "energy_of_adding_the_first_eV": {"r²SCAN+rVV10": -2.93, "rev-vdW-DF2": -2.64, "optB88-vdW": -2.6, "spread": "0.33 eV (11%)"}, "loss_by_heat": {"equation": "C₄H₉S* → C₄H₉* + S*", "doubts": ["Some of these results are doubtful; see the notes after them."], "reaction_energy_eV": {"r²SCAN+rVV10": 0.16, "rev-vdW-DF2": 0.11, "optB88-vdW": 0.09, "spread": "0.07 eV (44%)"}, "vibrations": "calculated and estimated", "log10_rate_of_crossing_its_top_per_molecule_per_second": {"r²SCAN+rVV10": [4.7, 6.3, 7.4], "rev-vdW-DF2": [5.4, 6.8, 7.8], "optB88-vdW": [5.0, 6.5, 7.6], "spread": [0.7, 0.5, 0.4]}, "notes_on_the_results": {"doubts": ["By r²SCAN+rVV10 at 250 °C its product mostly falls back, so its rate of crossing is an upper limit on its decomposing by this path.", "In C₄H₉S* → C₄H₉* + S* nothing was followed to the gas. Its products were reached by no joined path, and may still lie far above their lowest places. So the molecule may decompose nearly as fast as it crosses that top.", "Its reaction energy is that of a lower form of the product, to which no way was calculated.", "The layer is crowded, in that its weakest molecule gains 1.0 eV less than a lone one in r²SCAN+rVV10. Any one molecule's loss can relieve that, so a fast loss may only thin the layer.", "Some states of C₄H₉S* → C₄H₈ + SH* were found at another of the layer's molecules than its first path, so the atoms that are listed for those may be a bystander's."]}}, "loss_by_H₂": {"equation": "C₄H₉S* + H₂ → BuSH + H*", "doubts": ["Some of these results are doubtful; see the notes after them."], "note": "In r²SCAN+rVV10 its top is crossed far faster than this, and the rate is set by the escape of what leaves.", "reaction_energy_with_the_by_product_adsorbed_eV": {"r²SCAN+rVV10": 0.46, "rev-vdW-DF2": 0.58, "optB88-vdW": 0.65, "spread": "0.19 eV (41%)"}, "reaction_energy_with_the_by_product_in_the_gas_eV": {"r²SCAN+rVV10": 1.57, "rev-vdW-DF2": 1.49, "optB88-vdW": 1.74, "spread": "0.25 eV (16%)"}, "vibrations": "calculated", "log10_rate_per_molecule_per_second": {"r²SCAN+rVV10": [-9.5, -5.2, -2.9], "rev-vdW-DF2": [-7.8, -4.5, -2.4], "optB88-vdW": [-10.8, -6.9, -4.3], "spread": [3.0, 2.4, 1.9]}, "notes_on_the_results": {"doubts": ["Another proposed path, which might be lower, came to nothing in DFT.", "A stretch of its way has no located saddle, and a higher one may lie there.", "Its saddle is very loose, or another motion's.", "This is of H₂'s binding. No bound state of the whole molecule was found.", "The layer is crowded, in that its weakest molecule gains 1.0 eV less than a lone one in r²SCAN+rVV10. Any one molecule's loss can relieve that, so a fast loss may only thin the layer."]}}}, "SiO₂": {"form": "a layer of C₄H₉S from BuSH, held by S–Si bonds, in place of some of the face's OH (BuSH + OH* → C₄H₉S* + H₂O)", "molecules_in_the_cell": 5, "molecules_per_nm2": 3.4, "height_Å": 3.5, "bonds_to_the_face": {"S–Si": {"for_each_molecule": 1.0, "mean_Å": 2.11}}, "share_of_the_face_hidden_from_above": 0.94, "widest_opening_from_above_Å": 1.6, "widest_opening_with_one_missing_Å": 2.4, "face's_protons_left_in_the_cell": {"O–H": 1}, "energy_of_adding_the_first_eV": {"r²SCAN+rVV10": 0.24, "rev-vdW-DF2": 0.19, "optB88-vdW": 0.06, "HSE06-D3(BJ)": 0.06, "ωB97M-V": 0.2, "spread": "0.18 eV (75%)"}, "notes_on_the_results": {"doubts": ["By r²SCAN+rVV10 this form wouldn't be taken up in 100 s at 100 Pa and then stay for a second, between 100 and 300 °C, so the layer may not form.", "At 200 °C, with the inhibitor at 100 Pa and what it gives off at 0.1 Pa, this layer's free energy is about 1.7 eV a cell above that of the clean face, by r²SCAN+rVV10 and a lone molecule's thermal terms. So it would fill only with more of the inhibitor, or less of that gas."]}}}, "precursor_on_a_full_layer": {"Ru(0001)": {"note": "These take the layer as given, though r²SCAN+rVV10 doesn't show it to stay at 150 or 250 or 350 °C.", "whole_molecule": {"held_by": "no bond or hydrogen bond, going by distances", "shortest_distances_Å": {"its C to an inhibitor's H": 2.61}, "height_of_its_Ru_above_the_undisturbed_layer's_highest_heavy_atom_Å": 3.8, "bader_charge_of_the_bound_molecule_e": 0.01, "binding_energy_eV": {"r²SCAN+rVV10": -0.67, "rev-vdW-DF2": -0.59, "optB88-vdW": -0.89, "spread": "0.30 eV (45%)"}, "vibrations": "estimated", "desorption": {"log10_rate_constant_per_second": {"r²SCAN+rVV10": [12.3, "at once", "at once"], "rev-vdW-DF2": ["at once", "at once", "at once"], "optB88-vdW": [9.6, 11.4, 12.6]}}}}, "SiO₂": "It wasn't calculated, since this layer isn't shown to stay at any of these temperatures, by any of the methods."}, "precursor_on_a_layer_with_one_molecule_missing": {"Ru(0001)": {"note": "These take the layer as given, though r²SCAN+rVV10 doesn't show it to stay at 150 or 250 or 350 °C.", "whole_molecule": {"held_by": "no bond or hydrogen bond, going by distances", "shortest_distances_Å": {"its H to an inhibitor's H": 2.14}, "height_of_its_Ru_above_the_undisturbed_layer's_highest_heavy_atom_Å": 2.7, "bader_charge_of_the_bound_molecule_e": 0.01, "binding_energy_eV": {"r²SCAN+rVV10": -0.79, "rev-vdW-DF2": -0.72, "optB88-vdW": -1.08, "spread": "0.36 eV (46%)"}, "vibrations": "estimated", "desorption": {"log10_prefactor_per_second_at_250_C": 18.9, "log10_rate_constant_per_second": {"r²SCAN+rVV10": [10.9, 12.4, "at once"], "rev-vdW-DF2": [11.6, "at once", "at once"], "optB88-vdW": [7.4, 9.6, 11.1], "spread": [4.2, null, null]}}}, "fastest_reaction_by_r²SCAN+rVV10_at_250_C": {"equation": "Ru(cymene)(chd) → C₁₆H₂₁Ru* + H*, by C–H scission", "doubts": ["Some of these results are doubtful; see the notes after them."], "sort": "scission of one of its C–H bonds", "lengths_at_its_top_Å": {"C–H, parting": 1.6}, "reaction_energy_eV": {"r²SCAN+rVV10": -0.14, "rev-vdW-DF2": 0.26, "optB88-vdW": -0.12, "spread": "0.40 eV (286%)"}, "vibrations": "estimated", "log10_prefactor_per_second_at_250_C": 11.4, "notes_on_the_results": {"doubts": ["By r²SCAN+rVV10 at 250 °C its H could return within a second, so its rate holds only if that H is carried off.", "Its saddle wasn't followed down to the reactants and the products."]}}}, "SiO₂": "It wasn't calculated, since this layer isn't shown to stay at any of these temperatures, by any of the methods."}, "comparison": {"about": "These are calculated steps on ideal slabs, and no forecast of whether or where a film grows, even where the methods agree. A rule that we built on such steps called 22 of 50 published cases of selective deposition rightly (44%), where always saying “no selectivity” gets 25. What follows comes from the same states as the rates above. The precursor's uptake is how often an empty site gains it for at least a second. Where the bound molecule stays that long, every collision is assumed to count, less any that a calculated saddle before that state turns back. Otherwise it's the collisions times the chance of its likeliest reaction that leaves its central atom there. It has a range where a product can fall back or carry that atom off, or where the whole molecule, if it ignored its neighbours, would fill most sites but leaves within a second, as the further step that uses that state up takes a second or no time. Where r²SCAN+rVV10 has a by-product leave within that second, its calculated exit is the further step, and gives no range. By our own criterion the inhibitor stays where a lone molecule takes the layer's form within 100 s at 100 Pa, and then can't return to the gas within a second. A form that loses an H to a metal, or an acidic one to a bare metallic nitride's N or a metal's adsorbed O (whose hop to the metal is assumed), stays instead unless it's over 0.2 eV uphill in free energy, with that H adsorbed or gone as H₂ at 0.1 Pa, and always where we lack the H's energy. The layer is then taken to be complete, unless heat removes one of its molecules, or takes one over the top of a scission on a metal (other than a β hydrogen's), within a second, which may only thin it, and the precursor then has no rate. Nor has it where a form that wouldn't last crosses such a top, or loses one of two fragments other than H, sooner than it returns to the gas. Otherwise, where no form stays the surface is taken to be clean, though a few molecules may still break there, and where only another form does, whose layer wasn't calculated, the precursor has no rate. A layer is full by our own cut-off on what a further molecule gains, and a missing molecule's site is as it was before the inhibitor came. Further bonds, cross-links and reactions of a molecule's leftover ligands are left out, and only a few sorts of loss were searched. A form that has given off a by-product is assumed not to return, though on a hydroxylated oxide it might, by taking a neighbouring OH's proton.", "the_inhibitor's_fate": {"Ru(0001)": {"r²SCAN+rVV10": ["thins or decomposes", "thins or decomposes", "thins or decomposes"], "rev-vdW-DF2": ["thins or decomposes", "thins or decomposes", "thins or decomposes"], "optB88-vdW": ["thins or decomposes", "thins or decomposes", "thins or decomposes"]}, "SiO₂": {"r²SCAN+rVV10": ["reacts too slowly to stay", "reacts too slowly to stay", "reacts too slowly to stay"], "rev-vdW-DF2": ["reacts too slowly to stay", "reacts too slowly to stay", "reacts too slowly to stay"], "optB88-vdW": ["reacts too slowly to stay", "reacts too slowly to stay", "reacts too slowly to stay"], "HSE06-D3(BJ)": ["reacts too slowly to stay", "reacts too slowly to stay", "reacts too slowly to stay"], "ωB97M-V": ["reacts too slowly to stay", "reacts too slowly to stay", "reacts too slowly to stay"]}}, "log10_of_the_precursor's_uptake_on_Ru(0001)_over_that_on_SiO₂": {"without the inhibitor": {"r²SCAN+rVV10": ["1.3 to 7.1", "2.3 to 9.6", "3.1 to 9.4"], "rev-vdW-DF2": ["3.1 to 9.8", "3.9 to 11.0", "4.4 to 10.2"], "optB88-vdW": ["0.0 to 4.1", "0.0 to 6.6", "0.4 to 6.4"], "spread": [5.7, 4.4, 4.0]}}, "at_250_C": {"the inhibitor": "By r²SCAN+rVV10, on Ru(0001) the inhibitor thins or decomposes, and on SiO₂ it reacts too slowly to stay. On Ru(0001) heat breaks up a better-held molecule of the layer in very roughly 10^-6 s (C₄H₉S* → C₄H₉* + S*, +0.2 eV), though its fragments may rejoin. What that leaves can differ from the calculated gap.", "without the inhibitor": "By r²SCAN+rVV10, on Ru(0001) the precursor binds by 3.4 eV and stays, and is assumed to be taken up at every collision, which is an upper limit, as any barrier on its way in is left out. On Ru(0001) its bound state already has a bond far longer than in the gas, and so is partly reacted. On SiO₂ the precursor is taken up by reacting (O–H* + Ru(cymene)(chd) → O–Ru(cymene)(chd·H)*), at about 10^-5 s⁻¹, or at about 10^2 s⁻¹ if that product, which can fall back, is used up at once. On SiO₂ that reaction may have an easier way than the one that is given, so the rate may be too low. Its calculated uptake is at least tenfold faster on Ru(0001) by r²SCAN+rVV10 and rev-vdW-DF2, but left undecided between the two by optB88-vdW."}}, "run_times": {"about": "Measured hours of all the calculations that this pair draws on, most of which other records share. A card is a GPU.", "programs": ["dft", "dft", "PET-MAD-S 1.6.0", "dft-python", "simple-dftd3 1.7"], "r²SCAN+rVV10": {"core_hours": 2741.34, "card_hours": 0.55}, "rev-vdW-DF2": {"core_hours": 272.06}, "optB88-vdW": {"core_hours": 315.07}, "HSE06-D3(BJ)": {"core_hours": 6.09, "card_hours": 0.17}, "ωB97M-V": {"core_hours": 44.03, "card_hours": 0.35}, "searches, and other runs": {"core_hours": 1239.53, "card_hours": 0.4}}}